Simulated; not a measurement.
{"formula": "Sc2TiSnN", "space_group": "P4/mmm", "property": "altermagnetism and spin splitting", "method": {"name": "r²SCAN", "program": "dft", "known_error": "Its classing of a given order agreed with a second analysis for all 137 antiferromagnets in our tests, so it is as sure as the calculated order and structure."}, "notes": ["The values leave out spin–orbit coupling.", "The remaining notes are on the crystal's structure and ground state.", "r²SCAN can give a metal moments that are too large, or that the real one lacks, and can choose the wrong order."], "structure": {"cell": {"a": 4.509, "c": 4.122}, "sites": [["Sc", "2e", 0, 0.5, 0.5], ["Ti", "1a", 0, 0, 0], ["Sn", "1c", 0.5, 0.5, 0], ["N", "1b", 0, 0, 0.5]], "relaxed_in": "r²SCAN", "starting_structure": "a calculated one from the Alexandria database"}, "values": {"is_altermagnet": false, "largest_spin_moment_within_a_sphere_μB": 0.61}, "ground_state": {"method": "r²SCAN", "program": "dft", "energy_above_hull_meV_per_atom": 63, "magnetic_order": "antiferromagnetic"}, "notes_on_the_results": {"notes": ["In the calculated order, spins are opposed in all of the Ti–Ti pairs at 4.12 Å and in all at 4.51 Å. The real crystal's pattern can be another.", "It isn't an altermagnet, since a translation takes one spin's atoms to the other's, which makes the two spins' bands the same at every k-point. None of the orders that were searched is one."]}}